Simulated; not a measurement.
{"property": "XPS core-level shifts at a defect", "host": "zinc-blende GaP", "formula": "GaP", "space_group": "F-43m", "defect": "a vacancy of P", "symbol": "v_P(-1)", "charge": -1, "series": ["Core-level shifts of the host's atoms around native defects in zinc-blende GaP"], "method": "Every value is calculated by DFT, and not measured, in the plane-wave PAW program VASP 6.6.1. The cell has 216 sites, on a lattice from r²SCAN in our DFT code, with one mean-value k-point, a cutoff of 410 eV, a finer grid for the density than usual and the PAW files Ga_GW and P_GW. The Ga that gets a hole has Ga_d_GW instead, whose d shell is in the valence, both with the hole and without, but not in the relaxation or the table of atoms. The start is the lowest state of this charge in an earlier search of many sites, shapes and spins, in r²SCAN and HSE06. Its relaxation is in the meta-GGA r²SCAN, as a closed shell. That state's bonds, charges and core levels are used to choose at most three atoms, within 5.5 Å of the defect. On that structure, r²SCAN, the screened hybrid HSE06 and the GGA PBEsol give each one's binding energy as the difference of two total energies (ΔSCF), without and with a whole core hole. Its electron leaves the cell, the valence electrons relax, and the atoms and the other core electrons are held. The hole has no spin, and there is no spin–orbit coupling. Such an energy holds a constant of the PAW file, so only its shift is given, from a reference in the same supercell. Our own code aligns each cell with the perfect one by its far atoms' core levels, and takes out the potential of a charged defect's images, as Kumagai and Oba's point charges (Phys. Rev. B 89, 195205) in the crystal's calculated static permittivity. Bader charges are from critic2, with the smooth valence density summed in the whole density's basins, so they can differ from all-electron ones. The warm-ups start from neutral atoms' density, which in a charged cell draws a harmless warning from VASP's mixer (BRMIX).", "definitions": "A positive shift is to a higher binding energy. It's that between two peaks of one sample, with one Fermi level, in the limit of few defects. A defect that moves the Fermi level also moves all the peaks together, which isn't counted. A charged defect's own potential is counted, with no screening by free carriers or by a nearby defect of the other sign. The initial-state part is from the Kohn–Sham core level in the ground state, and the screening part is the rest, which is negative where the electrons screen the hole better than at the reference. The final state is the one that an SCF with a closed shell reached, and there are no satellites, widths or intensities. Few atoms lie beside a dilute defect, so a shift doesn't show that its peak could be seen. A small v is a vacancy.", "lab_check": "This method missed its lab check, whose mark was a mean miss of 25%. On 36 shifts of a host's atom with one or two known bonds changed, r²SCAN's mean miss was 0.63 eV, or 56% of the measured shifts' mean size (59% in HSE06 and 52% in PBEsol). Of the 34 that were measured at 0.3 eV or more, it gave 33 the right sign and 1 almost no shift, but it gave the smaller shift of Si–H in silicon the wrong sign. All are lines of O, C, Si, Ge or As, so no metal's line was checked, and none was measured at a lone defect in a bulk crystal. They are of the same bond at a surface, at an interface or in a film, where its strain, screening and charge differ. Our shift was too large in 13 of the 14 where our defect was charged (mostly O–H), and too small in 15 of the 22 where it was neutral. On 6 shifts between two forms of a guest, mostly in heavily doped or implanted samples, r²SCAN's mean miss was 2.55 eV (89%), with every sign right. Most of that miss is from two shifts in SiO₂ between forms of opposite charge, which it made about 2.5 times too large.", "known_error": "In our tests in r²SCAN, a cell about twice as large moved 35 shifts at 16 charged defects by a mean 0.02 eV (1.5% of their mean size) and at most 0.08, and 12 shifts at 6 neutral ones by a mean 0.04 eV (6%) and at most 0.15, at a deep defect in silicon. A cutoff of 600 eV with harder PAW files for the light elements moved 20 shifts by a mean 0.01 eV (0.7%). Like atoms' core levels in the perfect cells differ by up to 0.04 eV, and mostly by under 0.01, so a shift of under 0.1 eV means little. Searching 61 defects again, with three times the random moves, found a lower state at 7 of their 183 stable charges (4%).", "notes": ["Any electrons in the empty site are counted in its neighbours' Bader charges, and can be shared out unevenly among like atoms, so only their sum is reliable.", "With one k-point, atoms that should be alike beside a deep defect in silicon can differ in their places and shifts, and the most shifted of them is the one given. This host has shown the same error.", "In our tests on a few gas molecules, the frozen core of this PAW file for P made P 2p shifts about 8% larger than all-electron ΔSCF's in PySCF."], "lines": [{"line": "Ga 2p", "atom": "Ga4", "which": "the Ga whose bonds the defect changes most, or one of several such, which is on or near a site of its own, 2.0 Å from the nearest part of the defect", "neighbours_in_r²SCAN": "3 P at 2.38 to 2.58 Å and 1 Ga at 2.77 Å", "Bader_charge_in_r²SCAN_e": 0.55, "against": "the line of Ga in the perfect crystal", "shift_eV": {"r²SCAN": -0.58, "HSE06": -0.54, "PBEsol": -0.56}, "agreement_between_methods": "The three methods agree on the sign. They span 0.04 eV, or 7% of their mean size.", "parts_in_r²SCAN_eV": {"initial_state": -0.42, "screening": -0.16}, "alignment_and_images_included_in_r²SCAN_eV": -0.26, "reference_sites_in_r²SCAN": [{"neighbours": "4 P at 2.36 Å", "Bader_charge_e": 0.8}]}, {"line": "P 2p", "atom": "P16", "which": "of the P at and around the defect, the one with the largest initial-state shift, which is on or near a site of its own, 3.9 Å from the nearest part of the defect", "neighbours_in_r²SCAN": "4 Ga at 2.35 to 2.38 Å", "Bader_charge_in_r²SCAN_e": -0.8, "against": "the line of P in the perfect crystal", "shift_eV": {"r²SCAN": -0.45, "HSE06": -0.45, "PBEsol": -0.43}, "agreement_between_methods": "The three methods agree on the sign. They span 0.02 eV, or 5% of their mean size.", "parts_in_r²SCAN_eV": {"initial_state": -0.39, "screening": -0.06}, "alignment_and_images_included_in_r²SCAN_eV": -0.25, "reference_sites_in_r²SCAN": [{"neighbours": "4 Ga at 2.36 Å", "Bader_charge_e": -0.8}]}, {"line": "Ga 2p", "atom": "Ga18", "which": "of the Ga at and around the defect, the one with the largest initial-state shift, which is on or near a site of its own, 4.6 Å from the nearest part of the defect", "neighbours_in_r²SCAN": "4 P at 2.34 to 2.38 Å", "Bader_charge_in_r²SCAN_e": 0.79, "against": "the line of Ga in the perfect crystal", "shift_eV": {"r²SCAN": -0.35, "HSE06": -0.36, "PBEsol": -0.34}, "agreement_between_methods": "The three methods agree on the sign. They span 0.02 eV, or 6% of their mean size.", "parts_in_r²SCAN_eV": {"initial_state": -0.33, "screening": -0.02}, "alignment_and_images_included_in_r²SCAN_eV": -0.25, "reference_sites_in_r²SCAN": [{"neighbours": "4 P at 2.36 Å", "Bader_charge_e": 0.8}]}], "structure_in_r²SCAN": {"shape": "A 4-fold site of P is empty. Of the host's other atoms, these have drawn together: Ga–Ga from 3.86 to 2.77 Å and Ga–Ga from 3.86 to 2.78 Å.", "largest_force_eV_per_Å": 0.02, "triplet_above_the_closed_shell_at_this_structure_and_k_point_eV": 1.21, "primitive_cell_Å": ["2.7260 -2.7260 0.0000", "-2.7260 0.0000 -2.7260", "2.7260 2.7260 0.0000"], "supercell_matrix": [[-3, -6, -3], [-3, 0, 3], [-3, 0, -3]], "nearest_image_Å": 16.4}, "run_times": ["r²SCAN relaxation in VASP, with core levels and a triplet's single point (215 atoms): 921 s on 16 vCPUs (AMD EPYC).", "r²SCAN relaxation of the perfect cell in VASP, with core levels (216 atoms): 505 s on 16 vCPUs (AMD EPYC).", "r²SCAN single point in VASP, and its Bader charges in critic2, 2 runs (215 to 216 atoms): 823 to 1,085 s each on 16 vCPUs (AMD EPYC).", "r²SCAN single points without a core hole and with each, in VASP, from a semilocal warm-up, 5 runs (215 to 216 atoms): 667 to 1,158 s each on 16 vCPUs (AMD EPYC, Intel Xeon).", "HSE06 single point without a core hole, in VASP, from a semilocal warm-up, 5 runs (215 to 216 atoms): 1,415 to 2,874 s each on 16 vCPUs (AMD EPYC).", "HSE06 single point with a core hole, in VASP, from a semilocal warm-up, 5 runs (215 to 216 atoms): 1,641 to 2,580 s each on 16 vCPUs (AMD EPYC, Intel Xeon).", "PBEsol single points without a core hole and with each, in VASP, from a semilocal warm-up, 5 runs (215 to 216 atoms): 315 to 544 s each on 16 vCPUs (AMD EPYC, Intel Xeon).", "PBEsol single point without a core hole, in VASP, from a semilocal warm-up (216 atoms): 176 s on 16 vCPUs (Intel Xeon)."]}